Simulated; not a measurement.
{"formula": "Y2BiIrO8", "space_group": "Cmmm", "property": "infrared spectrum", "method": {"name": "r²SCAN, from the harmonic vibrations at Γ and the Born charges, with those charges from Berry phases, and with the electronic permittivity in HSE06", "program": "dft", "known_error": "In our tests of r²SCAN on 200 measured infrared and Raman lines of 41 crystals, half of the frequencies were within 1.6% and nine in ten within 7%, soft ones worst, but no intensity was compared with a measurement; none of those tests was on a magnet."}, "notes": ["In our tests HSE06's electronic permittivity was 5% below the measured one in MnO, and 7 to 25% below PBEsol+U's in four oxides.", "By symmetry, the optical modes are 5Ag + 3B1g + 4B2g + 3B3g, seen in Raman spectra alone; 6B1u + 6B2u + 5B3u, seen in infrared spectra alone; and Au, seen in neither.", "Only a few kinds of bond are examined in naming a mode's motion, so it may also stretch others.", "The lines are at their harmonic, transverse frequencies. Stability away from Γ wasn't calculated. Intensities are areas, averaged over directions and for a mole of the formula as it's written. A relative one has the largest as 100, and is null where symmetry forbids the line. Brackets give the direction of the field that is absorbed. Only the main shares of the kinetic energy are given.", "The values leave out spin–orbit coupling.", "The remaining notes are on the crystal's structure and ground state.", "The magnetic orders were compared without spin–orbit coupling, which is strong on Ir, and can change which is lowest.", "r²SCAN can choose the wrong magnetic order, or give one to a crystal that really has none."], "caution": "The crystal's structure or ground state is in some doubt; see the notes after the results.", "values": {"infrared_active_lines": 17, "strongest_line_cm-1": 511, "its_intensity_km_per_mol": 3854, "total_intensity_km_per_mol": 12261, "highest_polar_longitudinal_frequency_cm-1": 770, "lines": [{"frequency_cm-1": 83, "symmetry": "B2g", "relative_intensity": null, "raman_active": true, "kinetic_energy": "Y 80%, O 20%"}, {"frequency_cm-1": 92, "symmetry": "B1g", "relative_intensity": null, "raman_active": true, "kinetic_energy": "O 100%"}, {"frequency_cm-1": 107, "symmetry": "B2u (∥ b)", "relative_intensity": 2, "raman_active": false, "kinetic_energy": "Bi 58%, Ir 30%"}, {"frequency_cm-1": 122, "symmetry": "B1u (∥ c)", "relative_intensity": 1, "raman_active": false, "kinetic_energy": "Y 54%, Bi 29%"}, {"frequency_cm-1": 136, "symmetry": "B3g", "relative_intensity": null, "raman_active": true, "kinetic_energy": "Y 98%"}, {"frequency_cm-1": 160, "symmetry": "B3u (∥ a)", "relative_intensity": 9, "raman_active": false, "kinetic_energy": "Ir 40%, Bi 38%, O 16%"}, {"frequency_cm-1": 173, "symmetry": "B2u (∥ b)", "relative_intensity": 9, "raman_active": false, "kinetic_energy": "O 83%"}, {"frequency_cm-1": 193, "symmetry": "B2u (∥ b)", "relative_intensity": 9, "raman_active": false, "kinetic_energy": "Y 61%, O 17%"}, {"frequency_cm-1": 202, "symmetry": "B3u (∥ a)", "relative_intensity": 21, "raman_active": false, "kinetic_energy": "Y 61%, Bi 23%, O 16%"}, {"frequency_cm-1": 217, "symmetry": "B1g", "relative_intensity": null, "raman_active": true, "kinetic_energy": "O 100%"}, {"frequency_cm-1": 219, "symmetry": "B1u (∥ c)", "relative_intensity": 13, "raman_active": false, "kinetic_energy": "Bi 40%, Ir 40%"}, {"frequency_cm-1": 248, "symmetry": "B2g", "relative_intensity": null, "raman_active": true, "kinetic_energy": "O 86%"}, {"frequency_cm-1": 283, "symmetry": "Ag", "relative_intensity": null, "raman_active": true, "kinetic_energy": "Y 95%"}, {"frequency_cm-1": 290, "symmetry": "Au", "relative_intensity": null, "raman_active": false, "kinetic_energy": "O 100%"}, {"frequency_cm-1": 293, "symmetry": "B2u (∥ b)", "relative_intensity": 2, "raman_active": false, "kinetic_energy": "O 83%"}, {"frequency_cm-1": 338, "symmetry": "B3u (∥ a)", "relative_intensity": 12, "raman_active": false, "kinetic_energy": "O 63%, Ir 24%"}, {"frequency_cm-1": 352, "symmetry": "B1g", "relative_intensity": null, "raman_active": true, "kinetic_energy": "O 100%"}, {"frequency_cm-1": 359, "symmetry": "B1u (∥ c)", "relative_intensity": 52, "raman_active": false, "kinetic_energy": "O 69%, Ir 20%"}, {"frequency_cm-1": 386, "symmetry": "B2u (∥ b)", "relative_intensity": 0, "raman_active": false, "kinetic_energy": "O 98%"}, {"frequency_cm-1": 396, "symmetry": "B3g", "relative_intensity": null, "raman_active": true, "kinetic_energy": "O 99%"}, {"frequency_cm-1": 407, "symmetry": "B2g", "relative_intensity": null, "raman_active": true, "kinetic_energy": "O 98%"}, {"frequency_cm-1": 414, "symmetry": "B1u (∥ c)", "relative_intensity": 4, "raman_active": false, "kinetic_energy": "O 94%"}, {"frequency_cm-1": 433, "symmetry": "Ag", "relative_intensity": null, "raman_active": true, "kinetic_energy": "O 95%"}, {"frequency_cm-1": 436, "symmetry": "B2g", "relative_intensity": null, "raman_active": true, "kinetic_energy": "O 96%"}, {"frequency_cm-1": 511, "symmetry": "B3u (∥ a)", "relative_intensity": 100, "raman_active": false, "kinetic_energy": "O 95%"}, {"frequency_cm-1": 525, "symmetry": "B1u (∥ c)", "relative_intensity": 4, "raman_active": false, "kinetic_energy": "O 96%"}, {"frequency_cm-1": 554, "symmetry": "B3g", "relative_intensity": null, "raman_active": true, "kinetic_energy": "O 99%", "motion": "stretches Ir–O"}, {"frequency_cm-1": 556, "symmetry": "B2u (∥ b)", "relative_intensity": 45, "raman_active": false, "kinetic_energy": "O 89%", "motion": "stretches Ir–O"}, {"frequency_cm-1": 580, "symmetry": "B3u (∥ a)", "relative_intensity": 30, "raman_active": false, "kinetic_energy": "O 92%", "motion": "stretches Ir–O"}, {"frequency_cm-1": 588, "symmetry": "Ag", "relative_intensity": null, "raman_active": true, "kinetic_energy": "O 99%"}, {"frequency_cm-1": 604, "symmetry": "Ag", "relative_intensity": null, "raman_active": true, "kinetic_energy": "O 100%", "motion": "stretches Ir–O"}, {"frequency_cm-1": 642, "symmetry": "B1u (∥ c)", "relative_intensity": 4, "raman_active": false, "kinetic_energy": "O 99%"}, {"frequency_cm-1": 757, "symmetry": "Ag", "relative_intensity": null, "raman_active": true, "kinetic_energy": "O 100%", "motion": "stretches Ir–O"}]}, "structure": {"cell": {"a": 6.93, "b": 7.125, "c": 6.652}, "sites": [["Y", "4k", 0, 0, 0.2552], ["Bi", "2b", 0.5, 0, 0], ["Ir", "2c", 0.5, 0, 0.5], ["O", "4g", 0.1991, 0, 0], ["O", "4h", 0.2258, 0, 0.5], ["O", "8n", 0, 0.3209, 0.2705]], "relaxed_in": "r²SCAN", "starting_structure": "a calculated one from the Alexandria database"}, "ground_state": {"method": "r²SCAN", "program": "dft", "energy_above_hull_meV_per_atom": 39, "magnetic_order": "antiferromagnetic"}, "notes_on_the_results": {"notes": ["The Born charges, as means over directions and each element's atoms, are 4.65 for Y, 4.77 for Bi, 4.10 for Ir and −2.27 for O. A line's dipole needn't follow from the mean Born charges, since their principal values run from 2.69 to 6.33 for Bi, from 2.21 to 6.79 for Ir and from −5.31 to −1.03 for O.", "The remaining notes are on the crystal's structure and ground state.", "Without a U, the gap in r²SCAN of a compound with moments on an open d shell can be several times too narrow."]}, "run_times": {"this_property": ["r²SCAN finite-difference Γ-point phonons with their ground state (24 atoms, 75 k-points, spin-polarised): 7.1 min on 16 vCPUs (Intel Xeon).", "r²SCAN single point with Berry-phase polarisation, 18 runs (24 atoms, 6×6×6 k-mesh, spin-polarised): 21 to 87 s each on 16 vCPUs, summing to 15 min.", "HSE06 single point (24 atoms, 32 k-points, spin-polarised): 65 s on 16 vCPUs (Intel Xeon).", "HSE06 DFPT permittivity and Born charges with their ground state (24 atoms, 32 k-points, further k-points of its own for the field's response, spin-polarised): 14 min on 32 vCPUs (Intel Xeon).", "Together these used 14 vCPU-hours."]}}